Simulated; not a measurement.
{"title": "Sn dissolved in hexagonal VN", "series": ["Guests in hexagonal VN, between the sites", "Guests in hexagonal VN, on the N site", "Guests in hexagonal VN, on the V site", "Sn in conducting nitrides, between the sites", "Sn in conducting nitrides, on a metal's site", "Sn in conducting nitrides, on a non-metal's site"], "method": "Plane-wave PAW DFT in our DFT code, in a neutral periodic cell of the ideal crystal, of fixed size, at 0 K, with no zero-point energy or spin–orbit coupling. The learned potential PET-OMat-S 1.0 proposed starting structures, and gives none of the values. r²SCAN relaxed them with quicker settings: a 2×2×2 k-mesh, a smearing of 0.2 eV, coarser grids, larger cores for a host's late metals, and plane waves that fade out around 390 eV. r²SCAN's energies are single points at those structures, on a 6×6×6 mesh (interpolated from a coarser one) with that cutoff at 510 eV and a search for lower electronic and magnetic states, and are extrapolated from a smearing of 0.1 eV to none. PBEsol, RPBE and optB86b-vdW gave single points on the coarse mesh, with spin only where r²SCAN has moments and with those structures stretched to each one's own lattice, and take r²SCAN's correction for the mesh.", "definitions": "A solution energy is that of putting one guest atom in the crystal, and is positive where that costs energy. The guest comes from white (β) Sn. A removed host atom goes to a reservoir at either of two limits. Each is where the host meets that pure element (body-centred cubic V; N₂ gas) or, if that comes first, where the other element's vacancies cost nothing. Each method has its own limits, which are named as in r²SCAN. These are outer bounds, which ignore antisites, the host's other compounds and any that the guest would form. A relaxation volume is by how much the defect would swell the crystal at a fixed shape (which the bulk modulus also assumes), from the cell's pressure. The strain energy is roughly what that swelling would take off the solution energy, and hasn't been taken off. A route's highest saddle includes the making of any vacancy, and so is its activation energy in equilibrium, along its easiest direction. Routes and sites that aren't listed aren't compared, and may be lower.", "known_errors": "These solution energies haven't been checked against measurements. Interstitials' barriers in compounds haven't been checked against measurements. In compounds, activation energies were on average 51% off the measured ones, and 9 of 10 were too high. That misses our mark for the values. In tests, a final mesh 1.6 times as dense moved 9 solution energies by 0.03 eV on average (0.9% of their size, and 0.06 eV at most). Cells of twice the size moved 15 solution energies by 0.05 eV on average (1.4% of their size, and 0.19 eV at most). VASP in our DFT code's place moved 9 solution energies by 0.01 eV on average (0.3% of their size, and 0.03 eV at most).", "doubts": ["Some of these results are doubtful; see the notes after them."], "host": {"name": "hexagonal VN", "structure": "WC type", "space_group": "P-6m2 (187)", "r²SCAN lattice constants, Å": [2.728, 2.728, 2.633], "r²SCAN bulk modulus, GPa": 359, "supercell": "128 sites, at least 10.53 Å from their images", "formation energy, eV per atom": {"r²SCAN": -1.35, "PBEsol": -1.38, "RPBE": -0.97, "optB86b-vdW": -1.37}, "r²SCAN mean Bader charges, e": {"V": 1.49, "N": -1.49}, "r²SCAN chemical potentials, in eV from the pure elements'": {"V-rich": {"V": 0.0, "N": -2.71}, "N-rich": {"V": -2.71, "N": 0.0}}}, "sites": {"on the V site": {"solution energy, eV": {"against pure V": {"r²SCAN": 6.81, "PBEsol": 6.76, "RPBE": 6.5, "optB86b-vdW": 6.75}, "V-rich": {"r²SCAN": 6.81, "PBEsol": 6.76, "RPBE": 6.5, "optB86b-vdW": 6.75}, "N-rich": {"r²SCAN": 4.1, "PBEsol": 4.0, "RPBE": 4.56, "optB86b-vdW": 4.01}}, "agreement": "r²SCAN, PBEsol, RPBE and optB86b-vdW put its value against pure V from 6.50 to 6.81 eV, a spread of 5% of r²SCAN's value.", "in r²SCAN": {"guest's nearest atoms' distances, Å": {"N": [2.17, 2.17, 2.17, 2.17, 2.17, 2.17], "V": [2.69, 2.69, 2.77, 2.77, 2.77, 2.77, 2.77, 2.77]}, "guest's Bader charge, e": 1.74, "guest's Bader volume, Å³": 10.6, "guest's moment, μB": 0.0, "relaxation volume, Å³": 8.2, "those distances in the perfect crystal, Å": {"N": [2.05, 2.05, 2.05, 2.05, 2.05, 2.05], "V": [2.63, 2.63]}, "guest's distance from the site, Å": 0.0, "largest move of a host atom, Å": 0.12, "strain energy of the fixed cell, eV": 0.07, "atoms around the guest (x y z from it, Å)": "N 1.43 -0.82 -1.42; N 1.43 -0.82 1.42; N -1.43 -0.82 -1.42; N -1.43 -0.82 1.42; N 0.00 1.65 -1.42; N 0.00 1.65 1.42; V 0.00 0.00 -2.69; V 0.00 0.00 2.69; V -1.38 -2.40 0.00; V 1.38 -2.40 0.00; V 1.39 2.39 0.00; V 2.77 0.01 0.00; V -2.77 0.01 0.00; V -1.39 2.39 0.00; N 0.00 -3.15 1.32; N 0.00 -3.15 -1.32; N 2.73 1.58 -1.32; N 2.73 1.58 1.32; N -2.73 1.58 -1.32; N -2.73 1.58 1.32"}}, "on the N site": {"solution energy, eV": {"against pure N": {"r²SCAN": 12.95, "PBEsol": 12.7, "RPBE": 11.59, "optB86b-vdW": 12.5}, "V-rich": {"r²SCAN": 10.24, "PBEsol": 9.94, "RPBE": 9.64, "optB86b-vdW": 9.76}, "N-rich": {"r²SCAN": 12.95, "PBEsol": 12.7, "RPBE": 11.59, "optB86b-vdW": 12.5}}, "agreement": "r²SCAN, PBEsol, RPBE and optB86b-vdW put its value against pure N from 11.59 to 12.95 eV, a spread of 11% of r²SCAN's value.", "in r²SCAN": {"guest's nearest atoms' distances, Å": {"V": [2.3, 2.3, 2.3, 2.3, 2.3, 2.3], "N": [2.69, 2.69, 2.77, 2.77, 2.77, 2.77, 2.77, 2.77]}, "guest's Bader charge, e": -0.16, "guest's Bader volume, Å³": 14.7, "guest's moment, μB": 0.0, "relaxation volume, Å³": 20.2, "those distances in the perfect crystal, Å": {"V": [2.05, 2.05, 2.05, 2.05, 2.05, 2.05], "N": [2.63, 2.63]}, "guest's distance from the site, Å": 0.0, "largest move of a host atom, Å": 0.25, "strain energy of the fixed cell, eV": 0.42, "atoms around the guest (x y z from it, Å)": "V 0.00 -1.79 1.45; V 0.00 -1.79 -1.45; V 1.55 0.90 -1.45; V 1.55 0.90 1.45; V -1.55 0.90 -1.45; V -1.55 0.90 1.45; N 0.00 0.00 -2.69; N 0.00 0.00 2.69; N 1.36 -2.41 0.00; N 2.77 0.02 0.00; N -1.37 -2.41 0.00; N -2.77 0.02 0.00; N 1.40 2.39 0.00; N -1.40 2.39 0.00; V 2.74 -1.58 -1.32; V 2.74 -1.58 1.32; V -2.74 -1.58 1.32; V -2.74 -1.58 -1.32; V 0.00 3.16 -1.32; V 0.00 3.16 1.32"}}, "added, as an interstitial": {"solution energy, eV": {"r²SCAN": 15.82, "PBEsol": 15.81, "RPBE": 15.07, "optB86b-vdW": 15.5}, "agreement": "r²SCAN, PBEsol, RPBE and optB86b-vdW put it from 15.07 to 15.82 eV, a spread of 5% of r²SCAN's value.", "in r²SCAN": {"form": "The guest is on a site of V, 0.11 Å from its centre. An atom of V (2.5 Å from the guest) lies off the sites, 1.74 Å from an atom of N.", "guest's nearest atoms' distances, Å": {"N": [2.14, 2.14, 2.15, 2.15, 2.3, 2.31], "V": [2.48, 2.67, 2.67, 2.7, 2.78]}, "guest's Bader charge, e": 1.6, "guest's Bader volume, Å³": 11.2, "guest's moment, μB": 0.01, "relaxation volume, Å³": 27.2, "atoms around the guest (x y z from it, Å)": "N 1.33 -0.90 -1.42; N -0.11 1.60 -1.42; N 1.35 -0.89 1.42; N -0.09 1.62 1.42; N -1.49 -0.86 -1.53; N -1.29 -0.74 1.77; V -2.13 -1.22 0.32; V 2.67 -0.05 -0.01; V 1.29 2.34 -0.01; V -0.11 -0.06 -2.70; V 0.00 0.00 2.78; V 1.32 -2.47 -0.01; V -1.48 2.38 -0.01; V -1.40 -2.95 -0.15; V -3.26 0.28 -0.15; N 2.63 1.52 -1.33; N 2.64 1.52 1.31", "strain energy of the fixed cell, eV": 0.76}}}, "compared": {"V-rich": {"lowest of these sites": {"r²SCAN": "V site", "PBEsol": "V site", "RPBE": "V site", "optB86b-vdW": "V site"}, "each route's highest saddle over the guest on its lowest site, eV": {"as an interstitial": {"r²SCAN": 11.09, "PBEsol": 11.19, "RPBE": 10.48, "optB86b-vdW": 10.79}, "by V vacancies": {"r²SCAN": 6.55, "PBEsol": 6.96, "RPBE": 5.95, "optB86b-vdW": 6.76}, "by N vacancies": {"r²SCAN": 7.53, "PBEsol": 7.25, "RPBE": 6.87, "optB86b-vdW": 7.03}}, "lowest of these routes": {"r²SCAN": "by V vacancies", "PBEsol": "by V vacancies", "RPBE": "by V vacancies", "optB86b-vdW": "by V vacancies"}}, "N-rich": {"lowest of these sites": {"r²SCAN": "V site", "PBEsol": "V site", "RPBE": "V site", "optB86b-vdW": "V site"}, "each route's highest saddle over the guest on its lowest site, eV": {"as an interstitial": {"r²SCAN": 13.8, "PBEsol": 13.95, "RPBE": 12.42, "optB86b-vdW": 13.52}, "by V vacancies": {"r²SCAN": 3.84, "PBEsol": 4.2, "RPBE": 4.0, "optB86b-vdW": 4.02}, "by N vacancies": {"r²SCAN": 15.66, "PBEsol": 15.52, "RPBE": 12.71, "optB86b-vdW": 15.23}}, "lowest of these routes": {"r²SCAN": "by V vacancies", "PBEsol": "by V vacancies", "RPBE": "by V vacancies", "optB86b-vdW": "by V vacancies"}}}, "notes_on_the_results": {"doubts": ["The route by V vacancies has doubts, which its own record lists.", "The route by N vacancies has doubts, which its own record lists."]}, "run_times": ["r²SCAN relaxation of the perfect supercell, in our DFT code (128 atoms): 50 s on 16 vCPUs (AMD EPYC).", "r²SCAN single points at the full cutoff, on the fine mesh with a search for lower electronic states, and on the coarse mesh, in our DFT code (128 atoms): 379 s on 32 vCPUs (AMD EPYC).", "single points in PBEsol, RPBE, optB86b-vdW, in our DFT code (128 atoms): 97 s on 8 vCPUs (AMD EPYC).", "relaxations of a reference crystal or molecule in each functional, in our DFT code, 8 runs (1 to 4 atoms): 8 to 29 s each on 8 vCPUs (AMD EPYC).", "a search for single sites' forms with the learned potential PET-OMat-S 1.0, which only proposes structures, 2 runs (128 atoms): 82 to 95 s each on 4 vCPUs (AMD EPYC).", "r²SCAN relaxations of one site, in our DFT code, 2 runs (128 atoms): 82 to 108 s each on 8 vCPUs (AMD EPYC 9755).", "r²SCAN single points at the full cutoff, on the fine mesh with a search for lower electronic states, and on the coarse mesh, in our DFT code, 5 runs (128 to 129 atoms): 33 to 67 s each on one H100.", "single points in PBEsol, RPBE, optB86b-vdW, in our DFT code, 3 runs (128 to 129 atoms): 11 to 33 s each on one H100.", "a search for forms and paths with the learned potential PET-OMat-S 1.0, which only proposes structures (129 atoms): 2,737 s on 8 vCPUs (AMD EPYC).", "a stretch of the search for the lowest path, which is many r²SCAN relaxations and elastic bands, in our DFT code (129 atoms): 656 s on one H100."]}